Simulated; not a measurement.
{"material": "amorphous Hf₅₃Zr₃₂Ti₁₅ oxide", "family": "amorphous high-κ oxides", "design": {"base": "Hf", "second": "Ti", "second_percent": 15, "third": "Zr", "third_percent": 32, "fourth": null, "fourth_percent": 0, "nitrogen": 0}, "nominal_atomic_percent": {"Hf": 17.67, "O": 66.67, "Ti": 5.0, "Zr": 10.67}, "method": "One cell of this glass, which learned potentials quenched from the melt and DFT then relaxed. One cell's values scatter about the glass's. Springs kept the hot anions from pairing. So fast a quench leaves more disorder than a real glass has, and the composition may really crystallise or unmix. VASP then calculated the cells in r²SCAN+rVV10 at one k-point, without spin. A cell counts as relaxed if no force is over 0.15 eV/Å. A learned potential proposes how the ions follow a strain or a field, and directions in which it slides are pinned. That can leave one cell's modulus a fifth too high. The moduli are Voigt's averages, an upper bound. Neighbours are counted within 1.32 times the cation's usual distance to its three nearest anions, and their means are over the cations. The mean bond length averages each kind of bond's median. The formation energy is from the elements' crystals and molecules, whose runs had their own cutoff and k-meshes, with no correction. The electrons' responses are plain r²SCAN's. The spectrum is of independent electrons on a finer mesh, with the empty bands raised by HSE06's shift. Tauc's line is fitted where α is 30,000 to 200,000 per cm, and no gap is given where it ends well below the cells' lowest transitions. The index is at 633 nm, from ε∞ in a finite field, with that spectrum's dispersion.", "check_against_measurements": {"summary": "Against measurements on dense films and bulk glasses of oxides and oxynitrides, this method's mean error, and its root-mean-square error in a change, were: density 1% low and 5% (45 cases); Young's modulus 18% low and 21% (29 cases); index 1% high and 3% (34 cases); dielectric constant κ 3% low and 37% (76 cases); Tauc gap 13% low and 23% (31 cases, and 1 with no value). Over amorphous materials of all sorts, they were 1% high and 2% for 50 bond lengths, and 1% high and 13% for 53 coordination numbers. No formation energy or thermal conductivity was compared.", "properties": {"density": {"bar": "met", "least_change_taken_as_resolved": "12%"}, "Young's modulus": {"bar": "missed, with an error in a change of 21% (23% among films), against a bar of 11% and 64% for predicting no change", "least_change_taken_as_resolved": "26%"}, "refractive index": {"bar": "missed, with an error in a change of 4.1% among films, against a bar of 3.5% and 19% for predicting no change", "least_change_taken_as_resolved": "7%"}, "dielectric constant κ": {"bar": "missed, with an error in a change of 37% (45% among films), against a bar of 15% and 90% for predicting no change", "least_change_taken_as_resolved": "57%"}, "Tauc gap": {"bar": "missed, with an error in a change of 23%, against a bar of 9% and 39% for predicting no change", "least_change_taken_as_resolved": "26%"}, "mean bond length": {"bar": "missed, with an error in a change of 2.7% among films, against a bar of 2% and 22% for predicting no change", "least_change_taken_as_resolved": "4%"}, "mean coordination number": {"bar": "missed, with an error in a change of 13% (15% among films), against a bar of 10% and 69% for predicting no change", "least_change_taken_as_resolved": "17%"}}}, "known_limit": "In the comparison with measurements, five of nine films with much La or Zr had a calculated κ of 1.6 to 1.8 times the measured one, though two of LaLuO₃ had a third too little. So a rise in κ that comes from adding either may not be real.", "atoms_in_the_cell": {"Hf": 18, "O": 68, "Ti": 5, "Zr": 11}, "density_g_per_cm3": 7.724, "youngs_modulus_gpa": 176.157, "mean_coordination": 6.559, "mean_bond_length_angstrom": 2.099, "formation_energy_ev_per_atom": -3.686, "static_dielectric_constant": 24.212, "refractive_index": 2.211, "tauc_gap_ev": 4.545, "bulk_modulus_gpa": 146.364, "shear_modulus_gpa": 67.783, "electronic_dielectric_constant": 4.713, "hse06_gap_between_levels_at_gamma_ev": 4.276, "failures": [], "structure_from_the_learned_potential": {"cubic_cell_side_angstrom": 10.621, "positions_angstrom": {"Hf": [[5.488, 1.888, 4.419], [2.043, 3.751, 3.439], [10.425, 5.673, 5.395], [6.936, 4.003, 9.957], [1.0, 8.684, 4.685], [6.497, 8.316, 1.64], [2.602, 5.331, 6.841], [4.885, 5.022, 1.876], [5.579, 0.427, 0.005], [7.069, 4.78, 4.5], [4.654, 7.25, 9.724], [0.207, 0.303, 7.749], [9.461, 6.639, 10.529], [7.648, 1.504, 7.766], [5.385, 9.775, 7.019], [3.517, 9.944, 2.663], [9.796, 2.417, 4.902], [9.324, 7.552, 3.061]], "O": [[0.224, 8.917, 2.717], [3.417, 6.106, 0.508], [2.829, 8.087, 3.897], [6.928, 5.673, 6.427], [10.531, 4.106, 3.616], [1.156, 2.46, 1.789], [7.222, 10.161, 0.957], [2.733, 8.555, 1.3], [3.923, 1.317, 9.954], [3.514, 2.647, 4.56], [10.372, 4.734, 10.201], [3.702, 8.615, 6.513], [5.838, 8.085, 8.214], [2.401, 3.299, 10.094], [8.569, 8.042, 1.116], [2.142, 0.299, 1.282], [7.948, 9.186, 6.878], [1.837, 10.429, 3.802], [5.956, 6.586, 0.731], [1.455, 0.724, 9.261], [9.309, 1.926, 1.876], [3.703, 3.785, 7.53], [5.591, 5.532, 8.785], [1.388, 1.829, 6.963], [8.75, 3.077, 8.662], [5.217, 8.991, 0.146], [2.864, 6.549, 8.54], [1.405, 7.124, 6.292], [5.255, 4.0, 0.261], [5.988, 3.441, 5.648], [3.507, 3.348, 2.008], [10.396, 10.202, 0.584], [6.02, 8.669, 5.417], [0.6, 6.742, 3.78], [9.639, 8.467, 5.028], [1.047, 2.029, 4.297], [6.35, 0.185, 8.688], [6.889, 0.994, 3.258], [4.288, 0.182, 4.486], [8.695, 6.01, 4.376], [4.37, 5.858, 6.034], [5.016, 8.594, 2.897], [9.706, 3.925, 6.295], [4.517, 0.849, 1.751], [8.197, 3.153, 3.968], [1.368, 9.889, 6.326], [8.223, 5.577, 9.208], [8.019, 4.024, 1.135], [5.973, 3.504, 2.984], [0.81, 7.229, 0.033], [6.895, 1.973, 0.268], [6.306, 3.062, 8.192], [9.547, 6.268, 7.19], [9.529, 5.95, 1.797], [0.653, 9.031, 8.555], [3.324, 5.62, 3.199], [5.931, 6.13, 3.498], [6.587, 0.73, 6.009], [1.023, 4.711, 8.099], [9.087, 0.47, 8.86], [1.361, 4.987, 1.594], [3.193, 8.886, 9.156], [9.552, 0.44, 4.044], [7.673, 8.703, 3.362], [3.888, 0.759, 7.11], [1.633, 4.647, 5.287], [8.67, 8.108, 9.253], [9.248, 1.175, 6.475]], "Ti": [[9.696, 4.56, 8.182], [2.918, 2.081, 0.888], [2.227, 8.347, 7.602], [7.466, 2.324, 2.09], [5.529, 4.559, 7.22]], "Zr": [[0.241, 0.544, 2.411], [2.563, 1.002, 5.371], [10.073, 3.933, 1.616], [2.892, 2.063, 8.387], [4.641, 7.421, 4.672], [1.807, 5.242, 10.054], [8.013, 9.903, 4.948], [2.036, 6.87, 2.185], [7.718, 7.325, 7.562], [1.633, 9.459, 10.408], [8.695, 9.8, 10.33]]}}, "structure_relaxed_by_dft": {"cubic_cell_side_angstrom": 10.602, "positions_angstrom": {"Hf": [[5.48, 1.886, 4.407], [2.036, 3.758, 3.439], [10.402, 5.661, 5.383], [6.919, 4.003, 9.936], [0.993, 8.673, 4.684], [6.485, 8.285, 1.638], [2.603, 5.334, 6.828], [4.867, 5.007, 1.865], [5.562, 0.417, 0.001], [7.054, 4.782, 4.487], [4.651, 7.225, 9.699], [0.195, 0.314, 7.738], [9.451, 6.639, 10.494], [7.628, 1.491, 7.756], [5.366, 9.767, 6.993], [3.516, 9.931, 2.67], [9.775, 2.41, 4.879], [9.309, 7.535, 3.046]], "O": [[0.256, 8.87, 2.692], [3.419, 6.09, 0.515], [2.817, 8.088, 3.885], [6.923, 5.655, 6.412], [10.501, 4.098, 3.61], [1.159, 2.453, 1.778], [7.194, 10.146, 0.988], [2.754, 8.542, 1.29], [3.898, 1.297, 9.942], [3.509, 2.644, 4.551], [10.357, 4.733, 10.179], [3.69, 8.603, 6.48], [5.807, 8.067, 8.182], [2.407, 3.297, 10.08], [8.551, 8.031, 1.106], [2.147, 0.295, 1.284], [7.92, 9.183, 6.87], [1.826, 10.414, 3.799], [5.952, 6.553, 0.714], [1.441, 0.728, 9.252], [9.293, 1.922, 1.9], [3.703, 3.787, 7.514], [5.605, 5.512, 8.78], [1.376, 1.839, 6.951], [8.725, 3.071, 8.652], [5.218, 8.966, 0.133], [2.871, 6.532, 8.536], [1.407, 7.114, 6.289], [5.24, 3.954, 0.268], [5.972, 3.436, 5.639], [3.498, 3.354, 2.02], [10.371, 10.194, 0.58], [6.012, 8.655, 5.397], [0.595, 6.729, 3.784], [9.615, 8.449, 5.011], [1.048, 2.034, 4.286], [6.325, 0.171, 8.676], [6.904, 0.978, 3.28], [4.284, 0.178, 4.487], [8.678, 6.0, 4.358], [4.369, 5.849, 6.022], [5.009, 8.585, 2.892], [9.7, 3.91, 6.281], [4.521, 0.867, 1.76], [8.168, 3.15, 3.975], [1.37, 9.881, 6.324], [8.211, 5.564, 9.192], [7.999, 4.012, 1.138], [5.962, 3.479, 2.975], [0.82, 7.224, 0.037], [6.907, 1.947, 0.247], [6.289, 3.047, 8.18], [9.532, 6.249, 7.184], [9.513, 5.942, 1.777], [0.648, 9.02, 8.538], [3.315, 5.629, 3.2], [5.922, 6.119, 3.468], [6.561, 0.741, 6.007], [1.031, 4.69, 8.08], [9.068, 0.475, 8.854], [1.359, 4.976, 1.593], [3.187, 8.869, 9.134], [9.56, 0.417, 4.04], [7.654, 8.674, 3.348], [3.875, 0.757, 7.104], [1.635, 4.648, 5.273], [8.644, 8.102, 9.235], [9.227, 1.178, 6.463]], "Ti": [[9.684, 4.547, 8.167], [2.921, 2.08, 0.893], [2.216, 8.35, 7.582], [7.448, 2.302, 2.075], [5.522, 4.53, 7.202]], "Zr": [[0.252, 0.544, 2.403], [2.551, 1.007, 5.366], [10.058, 3.929, 1.608], [2.876, 2.071, 8.374], [4.622, 7.41, 4.656], [1.813, 5.233, 10.038], [7.984, 9.885, 4.928], [2.015, 6.874, 2.175], [7.69, 7.313, 7.554], [1.63, 9.445, 10.396], [8.658, 9.796, 10.323]]}}, "run_times": ["melt and quench on the learned potential PET-MAD-S 1.6 (with VASP's single points, to correct its pressure), 6 runs (99 to 102 atoms): 5,346 to 10,815 s each on 4 vCPUs (AMD EPYC).", "r²SCAN+rVV10 relaxation in VASP, 6 runs (99 to 102 atoms): 474 to 2,551 s each on 16 vCPUs (AMD EPYC, Intel Xeon).", "r²SCAN response to a field in VASP, 4 runs (102 atoms): 1,940 to 5,103 s each on 16 vCPUs (AMD EPYC).", "r²SCAN+rVV10 force constants in VASP, 4 runs (102 atoms): 819 to 2,763 s each on 16 vCPUs (AMD EPYC, Intel Xeon).", "r²SCAN+rVV10 elastic constants in VASP, 6 runs (99 to 102 atoms): 1,142 to 4,197 s each on 16 vCPUs (AMD EPYC).", "HSE06 levels in VASP, 4 runs (102 atoms): 225 to 346 s each on 16 vCPUs (AMD EPYC).", "r²SCAN optical spectrum in VASP, 4 runs (102 atoms): 662 to 1,212 s each on 16 vCPUs (AMD EPYC, Intel Xeon)."]}